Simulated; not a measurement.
{"formula": "Nb6CoAl", "space_group": "Pm-3", "property": "magnetocrystalline anisotropy and orbital moments", "method": {"name": "r²SCAN with spin–orbit coupling, by second variation with a local stand-in for r²SCAN's exchange–correlation kernel in the spins' response", "program": "dft", "known_error": "We haven't tested its orbital moments against measurements."}, "notes": ["Orbital moments are means over a site's atoms, within atomic spheres, in second variation, and positive where parallel to the atom's spin.", "The finest k-mesh has 250 points, with 83 empty bands and a smearing of 0.1 eV.", "The remaining notes are on the crystal's structure and ground state.", "r²SCAN puts the magnetic metals Cr, Fe and Co too low in energy beside many of their compounds, so one that has been made can seem unstable, most of all where that element is among its competing phases.", "r²SCAN can give a metal moments that are too large, or that the real one lacks, and can choose the wrong order."], "values": {"anisotropy_constant_MJ_per_m3": null, "spin_magnetisation_T": 0.08, "orbital_moments_μB": {"spins along a": {"Co": 0.073}}}, "structure": {"cell": {"a": 5.124}, "sites": [["Nb", "6f", 0.2441, 0, 0.5], ["Co", "1a", 0, 0, 0], ["Al", "1b", 0.5, 0.5, 0.5]], "relaxed_in": "r²SCAN", "starting_structure": "a calculated one from the Alexandria database"}, "ground_state": {"method": "r²SCAN", "program": "dft", "energy_above_hull_meV_per_atom": 58, "magnetic_order": "ferromagnetic"}, "notes_on_the_results": {"notes": ["Spin–orbit coupling is added to the collinear state by second variation. In r²SCAN the spin moments within atomic spheres are Co 1.34 μB.", "The crystal and its order are cubic, so to second order in the coupling no direction is favoured. The fourth-order constant that is left isn't calculated. In a metal it is usually some hundredths of a MJ/m³, but can be much more where an atom has a large orbital moment."]}, "run_times": {"this_property": ["r²SCAN single point with force-theorem magnetic anisotropy (8 atoms, 250 k-points, spin-polarised): 33 s on 4 vCPUs (AMD EPYC)."]}}